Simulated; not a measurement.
{"formula": "Ta2BAs", "space_group": "P6_3/mmc", "property": "electric field gradients and quadrupole couplings", "method": {"name": "r²SCAN", "program": "dft", "known_error": "In our tests on 74 crystals, 83 quadrupole couplings of various elements lay typically 10% from the measured ones, and within 25% four times in five, though small ones can be far off."}, "notes": ["The gradients are for atoms at rest. Vzz is the tensor's principal value of largest size. A coupling is the size of eQVzz/h, for the isotope's tabulated quadrupole moment Q (Stone, IAEA, INDC(NDS)-0833, 2021).", "Spin–orbit coupling is left out, which can move the gradients at and beside Ta. In our tests it moved some heavy elements' by next to nothing, and Bi's in Bi₂Se₃ by over half."], "caution": "Some of these results are doubtful; see the notes after them.", "structure": {"cell": {"a": 3.377, "c": 11.905}, "sites": [["Ta", "4f", "1/3", "2/3", 0.5996], ["B", "2a", 0, 0, 0], ["As", "2c", "1/3", "2/3", 0.25]], "relaxed_in": "r²SCAN", "starting_structure": "a calculated one from the Open Quantum Materials Database"}, "values": {"sites": {"Ta": {"Vzz_1e21_V_per_m2": -2.75, "asymmetry": 0.0, "isotope": "181Ta", "quadrupole_coupling_size_MHz": 211, "highest_NQR_line_MHz": 45.1}, "B": {"Vzz_1e21_V_per_m2": 0.13, "asymmetry": 0.0, "isotope": "11B", "quadrupole_coupling_size_MHz": 0.126, "highest_NQR_line_MHz": 0.063}, "As": {"Vzz_1e21_V_per_m2": -1.83, "asymmetry": 0.0, "Vzz_axis": "along c", "isotope": "75As", "quadrupole_coupling_size_MHz": 13.8, "highest_NQR_line_MHz": 6.89}}}, "ground_state": {"method": "r²SCAN", "program": "dft", "energy_above_hull_meV_per_atom": 0, "magnetic_order": "none"}, "notes_on_the_results": {"notes": ["By Löwdin's projections, As's p orbital along the axis of Vzz holds 1.26 electrons, and the two across it 1.23 each on average. These counts move charge from anions to cations, so they compare only between sites with like neighbours, and to about 0.03 electron. In our tests an imbalance of under 0.2 electron followed the gradient poorly.", "At Ta and B, a coarser mesh of k-points may change the gradient by up to a quarter, or by 0.04 × 10²¹ V/m² where it is small."]}, "run_times": {"this_property": ["r²SCAN single point with electric field gradients (8 atoms, 4,032 k-points): 10 s on 16 vCPUs (AMD EPYC).", "r²SCAN single point with electric field gradients (8 atoms, 2,166 k-points): 18 s on 4 vCPUs (AMD EPYC).", "r²SCAN single point (8 atoms, 1,125 k-points): 14 s on 4 vCPUs (AMD EPYC).", "Together these used 4.8 vCPU-minutes."]}}